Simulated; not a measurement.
{"formula": "TiPd3", "space_group": "P6_3/mmc", "property": "relaxed structure and ground state", "method": {"name": "LDA", "program": "dft", "in_general": "The crystal is relaxed with density functional theory in a plane-wave PAW code, using LDA, the local density approximation, with spin. DFT starts from a learned potential's guess (PET-MAD or PET-OMat) where that lies near the starting structure, and from the starting structure too where the guess goes far. A few collinear magnetic orders are tried wherever a moment survives, and the relaxation keeps the starting symmetry unless such an order lowers it. All this is at 0 K, for perfectly ordered crystals, without zero-point energy, spin–orbit coupling, a Hubbard U or long-range dispersion forces.", "caveats": ["Its PAW files were made for PBE, and in tests two programs' LDA formation energies typically differed by 0.01 eV per atom, and by 0.02 in oxides."]}, "structure": {"cell": {"a": 5.421, "c": 8.849}, "sites": [["Ti", "2a", 0, 0, 0], ["Ti", "2c", "1/3", "2/3", 0.25], ["Pd", "6g", 0.5, 0, 0], ["Pd", "6h", 0.8333, 0.6666, 0.25]], "relaxed_in": "LDA", "starting_structure": "a calculated one from the Materials Project", "before_relaxation": {"space_group": "P6_3/mmc", "cell": {"a": 5.514, "c": 8.99}, "sites": [["Ti", "2a", 0, 0, 0], ["Ti", "2c", "1/3", "2/3", 0.25], ["Pd", "6g", 0.5, 0, 0], ["Pd", "6h", 0.8335, 0.667, 0.25]]}}, "values": {"volume_Å3_per_atom": 14.08, "density_g_per_cm3": 10.83, "formation_energy_eV_per_atom": -0.702, "band_gap_eV": 0.0, "magnetic_order": "none"}, "notes_on_the_results": {"notes": ["Relaxed TiPd₃: space group P6_3/mmc, 16 atoms in the primitive cell, 14.08 Å³ per atom, 10.83 g/cm³", "Neighbours: Ti1 has 12 Pd at 2.71 Å [cuboctahedron]. Ti2 has 12 Pd at 2.71 Å [anticuboctahedron]. Pd1 has 8 Pd at 2.71 Å and 4 Ti at 2.71 Å [cuboctahedron]. Pd2 has 8 Pd at 2.71 Å and 4 Ti at 2.71 Å [anticuboctahedron]. The shortest Ti–Ti distance is 3.83 Å.", "Formation energy: −0.702 eV per atom, from ω-Ti (space group P6/mmm; LDA puts this form 24 meV per atom lower than hcp Ti) and fcc Pd (space group Fm-3m).", "Magnetism: no moments. No lower state came from starting with parallel spins.", "Band gap (LDA): none, so it is a metal. The density of states at the Fermi level, averaged over about 0.1 eV, is 0.32 per eV per atom."]}, "run_times": {"this_calculation": ["LDA single point, 5 runs (16 atoms): from 8 s (196 k-points, light settings) to 15 s (486 k-points) on 4 vCPUs (AMD EPYC), summing to 56 s.", "LDA relaxation (16 atoms, 245 k-points, 5 steps): 11 s on 16 vCPUs (AMD EPYC).", "LDA single point with band energies (16 atoms, 320 k-points, bands at 95 k-points): 10 s on 16 vCPUs (AMD EPYC).", "Together these used 9.3 vCPU-minutes."]}}